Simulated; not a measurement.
{"formula": "Ni2NbGa", "space_group": "Fm-3m", "property": "relaxed structure and ground state", "method": {"name": "B3LYP", "program": "dft", "in_general": "The crystal is relaxed with density functional theory in a plane-wave PAW code, using B3LYP, a hybrid functional that was fitted to molecules, with a fifth of exact exchange, with spin. DFT starts from a learned potential's guess (PET-MAD or PET-OMat) where that lies near the starting structure, and from the starting structure too where the guess goes far. A few collinear magnetic orders are tried wherever a moment survives, and the relaxation keeps the starting symmetry unless such an order lowers it. All this is at 0 K, for perfectly ordered crystals, without zero-point energy, spin–orbit coupling, a Hubbard U or long-range dispersion forces. Here r²SCAN relaxes each crystal first and searches its magnetic orders. B3LYP then relaxes it again on a coarser k-mesh, and its energy is corrected to the usual mesh by the change that r²SCAN shows between the two. In HSE06, where we tested it, that leaves an error of about 2 meV per atom in an insulator, and up to 20 in a metal. Where both functionals give a crystal no moments and a gap of over 0.15 eV, and r²SCAN shows that the coarser mesh displaces its structure, that is corrected in the same way.", "caveats": ["Elemental Ni's magnetic order and energy are in doubt, since its d orbitals have several states. In our tests in HSE06, a ferromagnet of lower symmetry lay 0.05 eV per atom below the cubic one that was compared."]}, "notes": ["B3LYP began from r²SCAN's result, and ran on a coarser k-mesh. Its energy is corrected to the usual mesh by the change that r²SCAN shows between the two, which in a metal leaves it uncertain by 5 to 20 meV per atom.", "Elemental Ni's magnetic order and energy are in doubt, since its d orbitals have several states. In our tests in HSE06, a ferromagnet of lower symmetry lay 0.05 eV per atom below the cubic one that was compared."], "values": {"volume_Å3_per_atom": 13.52, "density_g_per_cm3": 8.59, "formation_energy_eV_per_atom": -0.36, "band_gap_eV": 0.0, "magnetic_order": "none"}, "structure": {"cell": {"a": 6.004}, "sites": [["Ni", "8c", 0.25, 0.25, 0.25], ["Nb", "4a", 0, 0, 0], ["Ga", "4b", 0.5, 0.5, 0.5]], "relaxed_in": "B3LYP", "starting_structure": "a calculated one from the Materials Project", "before_relaxation": {"space_group": "Fm-3m", "cell": {"a": 5.947}, "sites": [["Ni", "8c", 0.25, 0.25, 0.25], ["Nb", "4a", 0, 0, 0], ["Ga", "4b", 0.5, 0.5, 0.5]]}}, "notes_on_the_results": {"notes": ["Relaxed Ni₂NbGa: space group Fm-3m, 4 atoms in the primitive cell, 13.52 Å³ per atom, 8.59 g/cm³", "Neighbours: Ni has 4 Ga at 2.60 Å, 4 Nb at 2.60 Å and 6 Ni at 3.00 Å. Nb has 8 Ni at 2.60 Å and 6 Ga at 3.00 Å. Ga has 8 Ni at 2.60 Å and 6 Nb at 3.00 Å.", "Formation energy: −0.360 eV per atom, from ferromagnetic fcc Ni (space group Fm-3m), bcc Nb (space group Im-3m) and α-Ga (space group Cmce).", "Magnetism: no moments. No lower state with moments came from a search in r²SCAN, or from a start with high spins in B3LYP.", "r²SCAN had relaxed the crystal to 13.06 Å³ per atom.", "Band gap (B3LYP): none, so it is a metal."]}, "run_times": {"this_calculation": ["r²SCAN single point, 13 runs: from 2 s (4 atoms, 864 k-points, light settings) to 16 s (4 atoms, 16×16×16 k-mesh) on 4 vCPUs, summing to 1.9 min.", "r²SCAN relaxation, 2 runs (4 atoms): 9 s (9×9×9 k-mesh, 5 steps) and 27 s (16×16×16 k-mesh, 4 steps) on 4 vCPUs.", "B3LYP single point, 3 runs (4 atoms, 432 k-points): from 17 s to 2.1 min (spin-polarised) on 16 vCPUs, summing to 3.7 min.", "B3LYP relaxation (4 atoms, 432 k-points, 4 steps): 73 s on 16 vCPUs (Intel Xeon).", "Together these used 88 vCPU-minutes."]}}